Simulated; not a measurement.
{"formula": "LiCrSi2O6", "space_group": "P2_1/c", "property": "Bader charges", "method": {"name": "r²SCAN+U (U = 1 eV on Cr), with Bader's analysis of the density", "program": "our DFT code", "known_error": "In our tests on over 100 crystals, our DFT code's and VASP's mean charges of an element differed by 0.01 e in the median, and by about 0.3 e at most, in perchlorates, where our DFT code's match a calculation with all the electrons."}, "notes": ["Sites are numbered by element in the order of the structure's list, and are given only where an element's atoms differ by 0.05 e or more.", "A Bader charge is not an oxidation state: in a salt it's usually smaller, and in an alloy it also counts how the atoms share the space.", "Our own script averages the atoms' charges, and gives any maximum of the density on a bond between two like atoms of a non-metal or metalloid to those atoms.", "The remaining notes are on the crystal's structure and ground state.", "In our tests on oxides, the gap in r²SCAN with a U missed measured ones by 0.5 eV on average, and was about as often too wide as too narrow.", "r²SCAN+U can choose the wrong magnetic order, or give one to a crystal that really has none."], "structure": {"cell": {"a": 9.194, "b": 8.604, "c": 5.235, "beta": 102.49}, "sites": [["Li", "4e", 0.2497, 0.008, 0.0176], ["Cr", "4e", 0.2502, 0.6574, 0.0193], ["Si", "4e", 0.05, 0.159, 0.2723], ["Si", "4e", 0.4484, 0.1598, 0.6954], ["O", "4e", 0.1099, 0.2298, 0.0246], ["O", "4e", 0.1177, 0.5119, 0.8083], ["O", "4e", 0.133, 0.6663, 0.2991], ["O", "4e", 0.368, 0.6651, 0.7376], ["O", "4e", 0.3741, 0.5039, 0.2342], ["O", "4e", 0.394, 0.217, 0.3931]], "relaxed_in": "r²SCAN+U (U = 1 eV on Cr)", "starting_structure": "a calculated one from the Materials Project"}, "values": {"mean_charges_e": {"Li": 0.91, "Cr": 1.94, "Si": 3.34, "O": -1.59}, "charges_of_unlike_sites_e": {"O1": -1.7, "O2": -1.55, "O3": -1.52, "O4": -1.52, "O5": -1.55, "O6": -1.7}, "mean_basin_volumes_Å3": {"Li": 3.3, "Cr": 7.7, "Si": 2.7, "O": 14.1}}, "ground_state": {"method": "r²SCAN+U", "program": "our DFT code", "energy_above_hull_meV_per_atom": 0, "magnetic_order": "antiferromagnetic"}, "run_times": {"this_property": ["Our DFT code, r²SCAN+U single point with Bader charges (40 atoms, 112 k-points, spin-polarised): 1.9 min on 16 vCPUs (AMD EPYC)."]}}